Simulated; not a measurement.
{"formula": "Ag3SeF", "space_group": "R3", "property": "band gap", "method": {"name": "HSE06, without phonons or spin–orbit coupling, but for the values that name the coupling", "program": "dft", "known_error": "In our tests on 80 compounds of Cu or Ag, HSE06 missed the measured gap by 0.35 eV on average, and was usually too narrow."}, "notes": ["Coordinates of k are in the reciprocal axes of the conventional cell."], "structure": {"cell": {"a": 6.363, "c": 8.648}, "sites": [["Ag", "9b", 0.0249, 0.2753, 0], ["Se", "3a", 0, 0, 0.7688], ["F", "3a", 0, 0, 0.3566]], "relaxed_in": "r²SCAN", "starting_structure": "a calculated one, made by putting other elements into a structure from the Materials Project or the Crystallography Open Database and relaxing it with the learned potential PET-OMat"}, "values": {"band_gap_eV": 1.19, "gap_type": "indirect", "valence_top_at": "zone-boundary point k = (0.5, 0, 0.5)", "conduction_bottom_at": "Γ", "least_direct_gap_eV": 1.56, "least_direct_gap_at": "Γ", "band_gap_with_spin_orbit_eV": 1.18}, "ground_state": {"method": "r²SCAN", "program": "dft", "energy_above_hull_meV_per_atom": 42, "band_gap_eV": 0.63, "magnetic_order": "none"}, "notes_on_the_results": {"notes": ["The gap with spin–orbit coupling is HSE06's, less the 0.01 eV that the coupling takes from the gap in r²SCAN on this structure.", "The remaining notes are on the crystal's structure and ground state.", "The crystal lies 42 meV per atom above another structure of this formula, one from OQMD in space group P2_1/c."]}, "run_times": {"this_property": ["HSE06 single point with band energies (5 atoms, 175 k-points, bands at 2 k-points): 24 s on 16 vCPUs (Intel Xeon).", "r²SCAN+SOC single point with band energies (5 atoms, 175 k-points, with a search for the band edges over many further k-points): 26 s on 16 vCPUs (Intel Xeon).", "Together these used 13 vCPU-minutes.", "Of these, the runs added for a study of the band edges with spin–orbit coupling (methods run: r²SCAN+SOC) used 6.9 vCPU-minutes.", "A calculation may also rest on runs that weren't added for it."]}}